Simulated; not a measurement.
{"formula": "Sc2O3", "space_group": "Ia-3", "property": "relaxed structure and ground state", "method": {"name": "MS2", "program": "VASP 6.6.1", "in_general": "The crystal is relaxed with density functional theory in VASP, a plane-wave PAW code, using MS2, a meta-GGA functional, with spin. DFT starts from a learned potential's guess (PET-MAD or PET-OMat) where that lies near the starting structure, and from the starting structure too where the guess goes far. A few collinear magnetic orders are tried wherever a moment survives, and the relaxation keeps the starting symmetry unless such an order lowers it. All this is at 0 K, for perfectly ordered crystals, without zero-point energy, spin–orbit coupling, a Hubbard U or long-range dispersion forces. VASP gives the energies, forces and stresses, and our own optimiser moves the atoms and the cell, with the stress corrected for the finite cutoff. In our tests, runs on one structure settled in states up to 0.17 eV per atom apart, and volumes were up to 8% too small."}, "values": {"volume_Å3_per_atom": 11.89, "density_g_per_cm3": 3.85, "formation_energy_eV_per_atom": -3.692, "band_gap_eV": 4.35, "least_direct_gap_eV": 4.35, "magnetic_order": "none"}, "structure": {"cell": {"a": 9.835}, "sites": [["Sc", "8a", 0, 0, 0], ["Sc", "24d", 0.2861, 0, 0.25], ["O", "48e", 0.0956, 0.1415, 0.6311]], "relaxed_in": "MS2", "starting_structure": "a measured one from the Crystallography Open Database", "before_relaxation": {"space_group": "Ia-3", "cell": {"a": 9.835}, "sites": [["Sc", "8a", 0, 0, 0], ["Sc", "24d", 0.2849, 0, 0.25], ["O", "48e", 0.0954, 0.1412, 0.6313]]}}, "measured": ["Measured at an unlisted temperature: a = 9.835 Å (Crystal Growth & Design, 2010; COD 4501808). The relaxed volume is the same. In the measured cell, the relaxed fractional coordinates put every atom within 0.02 Å of its measured place."], "notes_on_the_results": {"notes": ["Relaxed Sc₂O₃: space group Ia-3, 40 atoms in the primitive cell, 11.89 Å³ per atom, 3.85 g/cm³", "Neighbours: Sc1 has 6 O at 2.12 Å [ScO₆ octahedron, angles 81 to 99°]. Sc2 has 6 O (2 at 2.08, 2 at 2.12 and 2 at 2.16 Å). O has 4 Sc (1 at 2.08, 2 at 2.12 and 1 at 2.16 Å). The shortest Sc–Sc distance is 3.24 Å.", "Formation energy: −3.692 eV per atom, from hcp Sc (space group P6_3/mmc, ferromagnetic in MS2, unlike the real metal) and O₂ molecules.", "Magnetism: no moments survive from a start with parallel spins.", "Band gap (MS2): 4.35 eV, direct, at Γ."]}, "run_times": {"this_calculation": ["The learned potential PET-MAD, first guess at the structure, which DFT may not use (40 atoms): 12 s on 4 vCPUs (AMD EPYC).", "VASP, MS2 single point (40 atoms, 3×3×3 k-mesh, spin-polarised, light settings): 12 min on 4 vCPUs (AMD EPYC).", "VASP, MS2 single point (40 atoms, 4×4×4 k-mesh): 5.7 min on 16 vCPUs (Intel Xeon).", "The learned potential PET-OMat, finite-difference Hessian to precondition DFT's relaxation (40 atoms): 13 s on 4 vCPUs (AMD EPYC).", "VASP, MS2 relaxation (40 atoms, 3×3×3 k-mesh, 3 steps): 7.3 min on 16 vCPUs (Intel Xeon).", "VASP, MS2 single point with band energies (40 atoms, 3×3×3 k-mesh, bands at 27 k-points): 16 min on 16 vCPUs (Intel Xeon).", "Together these used 8.7 vCPU-hours."]}}